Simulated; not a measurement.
{"property": "how strain changes a hop's barrier", "host": "wurtzite BeO", "formula": "BeO", "defect": "an interstitial Cl", "symbol": "Cl_i", "method": "Plane-wave PAW DFT, in a supercell of 224 sites with one k-point away from Γ, Gaussian smearing of 0.01 eV and no symmetry, at 0 K and without vibrations, dispersion or spin–orbit coupling. The starts are the lowest form and the highest saddle of the lowest path for long-range travel that a search with elastic bands had found in r²SCAN, without strain and with an older build. r²SCAN relaxed the atoms to 0.005 eV/Å without strain, and to 0.01 at each strain of the series. The saddle, to twice those forces, came from a minimum-mode search that tested its curvature and order once but not its ends, and was mostly followed by relaxations across that mode and our own Newton steps along it. HSE06 and PBEsol each moved the atoms again, without strain. Each method has its own lattice and elastic constants, and its cutoff's middle is 570 eV in r²SCAN, 510 eV in HSE06 and 510 eV in PBEsol. Each relaxed cell was searched for lower electronic states. A strained one starts from the unstrained structure and magnetic order, so another form may come lower under strain. Dipoles come from the stress less the perfect supercell's, averaged over the defect's own symmetry. Charged formation energies have Kumagai and Oba's correction, with r²SCAN's static permittivity and its slope in the strain. Their dipoles take the band edge's own slope, in place of the program's estimated offset. A barrier is a plain difference of energies.", "known_error": "This kind missed its check against measurements. The main methods missed five measured migration volumes, all small, by 93% of their mean size on average. Only one was in a host with a gap, germanium, where r²SCAN has the right sign but over twice the size. No saddle's anisotropy was checked. A migration volume can depend on the supercell's size, mostly in oxides and Ge. In r²SCAN a larger supercell changed 13 of 77 migration volumes by over 10% and 0.5 Å³, with a median of 19% among those. Ten of them were among the 32 in oxides, and two among the five in Ge.", "definitions": "Strain and stress are positive in tension. The conventional cell's a lies along x and its b in the plane of x and y, and tensors are listed as xx, yy, zz, yz, xz and xy. The elastic dipole is minus the formation energy's slope in the strain, with the atoms' chemical potentials fixed. The relaxation volume is that energy's slope in the pressure, where 1 Å³ is 6.24 meV/GPa. It's the crystal's change of volume at a fixed number of sites. An atom's listed neighbours are only its nearest, and may leave out bonds that are over about a tenth longer. A charged defect's values depend on where its electrons go, and have the Fermi level tied to the valence band's top unless they name the conduction band. Where a strain splits either edge, dipoles and slopes take its mean. The barrier is the saddle's energy over the lowest form's, which needn't lie beside it, and leaves out the defect's formation. The migration dipole is the saddle's less the mean over the lowest form's orientations, and a positive migration volume means that pressure raises the barrier. Under biaxial strain the crystal is a film on the named plane with a free face, and under uniaxial stress a bar along the named direction with free sides, both by linear elasticity. Slopes are for the printed orientation under each equivalent plane or direction. The series takes at each sign the one that lowers the energy most, as if the defect could turn, and does so for the form and the saddle separately, so it gives the easiest copy of this hop, which needn't be enough for long-range travel. The barrier's slopes hold only while a strain splits the lowest form's orientations by less than kT.", "notes": ["In its lowest form the added Cl has taken a site of O, and the lattice nearby has made room for the O that it ousted.", "Another form lay within 0.15 eV of the lowest, and could fall below it under strain.", "Another path's top lay within 0.15 eV of this saddle, and could come lower under strain.", "This charge needn't be the stable one at a given Fermi level.", "At a biaxial strain of +2% in r²SCAN, the lowest form may have changed its form, as an atom moved 0.59 Å and its energy is 147 meV lower than the stresses account for."], "host_crystal": {"space_group": "P6_3mc", "a_b_c_Å": {"r²SCAN": [2.691, 2.691, 4.371], "HSE06": [2.684, 2.684, 4.357], "PBEsol": [2.692, 2.692, 4.371]}, "volume_per_atom_Å3": {"r²SCAN": 6.85, "HSE06": 6.8, "PBEsol": 6.86}, "bulk_modulus_GPa": {"r²SCAN": 225, "HSE06": 228, "PBEsol": 217}, "elastic_constants_in_r²SCAN_GPa": {"C11": 462, "C12": 125, "C13": 87, "C33": 501, "C44": 149, "C66": 168}, "band_gap_eV": {"r²SCAN": 8.56, "HSE06": 9.65, "PBEsol": 7.52}, "gap_under_pressure_meV_per_GPa": {"r²SCAN": 49.3, "HSE06": 50.0, "PBEsol": 48.1}}, "lowest_form": {"charge": -1, "net_spin_μB": 0, "structure_in_r²SCAN": {"point_group_within_0.1_Å": "1", "in_words": "One Cl has 3 Be at 1.97 to 2.00 Å and 1 Be at 2.25 Å, and lies on a site of O, which in the perfect crystal has 4 neighbours at a mean 1.65 Å. One Be has 4 O at 1.50 to 1.71 Å, and lies 0.42 Å from a site of Be, which in the perfect crystal has 4 neighbours at a mean 1.65 Å. One O lies between the sites, with 4 Be at 1.50 to 1.66 Å. A site of O, which in the perfect crystal has 4 neighbours at a mean 1.65 Å, is empty, with 1 Be at 1.47 Å, 2 Be at 1.71 to 1.82 Å and 1 Be at 2.05 Å from its middle. In all, the count of empty sites is 1, and that of guests and atoms off their own sites 4. The host's other largest moves are Be by 0.66 Å, O by 0.45 Å, Be by 0.35 Å and Be by 0.33 Å.", "nearest_atoms_Å": ["Cl 3.05 -0.75 -1.30", "Be -0.93 0.15 -1.17", "O -0.15 0.78 -0.04", "O -1.03 -0.19 1.64", "Be -0.81 1.42 1.26", "Be -2.38 -0.86 1.57", "Be 1.19 0.24 -0.52", "Be 0.41 -0.81 1.56", "O -2.28 -0.74 -1.33", "Be -0.97 -0.02 3.27", "Be 0.31 2.24 -0.69", "O -1.13 1.74 -1.66", "O 0.39 -0.88 -1.49", "Be 3.10 -2.61 -0.67", "Be 4.68 0.15 -0.66", "Be 3.10 -0.77 -3.31"]}, "Bader_charges_and_volumes_in_r²SCAN": "Cl -0.91 e and 17.1 Å³; Be +1.75 e and 1.4 Å³; O -1.76 e and 9.8 Å³; the perfect host's Be +1.76 e and 1.4 Å³; the perfect host's O -1.76 e and 12.3 Å³", "elastic_dipole_eV": {"r²SCAN": [36.1, 35.4, 45.6, -1.8, 3.3, 0.6], "HSE06": [36.2, 35.5, 45.9, -1.8, 3.2, 0.6], "PBEsol": [34.7, 33.7, 41.2, -1.5, 2.7, 0.8]}, "relaxation_volume_Å3": {"r²SCAN": 27.8, "HSE06": 27.6, "PBEsol": 26.9}, "relaxation_volume_with_the_Fermi_level_at_the_conduction_band_Å3": {"r²SCAN": 19.9, "HSE06": 19.6, "PBEsol": 19.2}}, "saddle": {"charge": -1, "net_spin_μB": 0, "structure_in_r²SCAN": {"point_group_within_0.1_Å": "1", "in_words": "One Cl lies between the sites, with 2 Be at 1.87 to 1.90 Å, 2 Be at 2.07 to 2.13 Å and 1 O at 2.18 Å. One O lies between the sites, with 4 Be at 1.49 to 1.67 Å. A site of O, which in the perfect crystal has 4 neighbours at a mean 1.65 Å, is empty, with 2 Be at 1.57 to 1.67 Å, 1 Be at 2.00 Å and 1 Be at 2.30 Å from its middle. The host's other largest moves are Be by 0.65 Å, O by 0.50 Å, Be by 0.47 Å and O by 0.45 Å.", "nearest_atoms_Å": ["O 0.58 0.13 0.89", "Cl -0.77 -0.19 -0.80", "Be 1.80 0.95 0.69", "Be -0.79 1.00 0.69", "Be 0.30 0.05 2.50", "Be 0.22 -1.47 0.59", "Be 0.17 0.12 -2.39", "Be -2.66 -0.08 -1.62", "O 1.85 1.02 2.36", "O -2.96 -0.15 -0.05"]}, "Bader_charges_and_volumes_in_r²SCAN": "Cl -0.96 e and 15.5 Å³; O -1.73 e and 10.5 Å³", "elastic_dipole_eV": {"r²SCAN": [42.2, 39.7, 39.5, 0.2, 2.3, 8.9], "HSE06": [42.3, 39.7, 39.7, 0.2, 2.4, 8.9], "PBEsol": [39.7, 37.8, 36.9, -0.1, 1.9, 8.0]}, "relaxation_volume_Å3": {"r²SCAN": 28.8, "HSE06": 28.5, "PBEsol": 28.1}, "relaxation_volume_with_the_Fermi_level_at_the_conduction_band_Å3": {"r²SCAN": 20.9, "HSE06": 20.5, "PBEsol": 20.4}}, "hop": {"largest_moves_between_its_ends": "Cl by (1.5, -0.1, -0.1) Å and O by (0.8, 0.4, -0.1) Å", "barrier_eV": {"r²SCAN": 2.06, "HSE06": 2.03, "PBEsol": 1.84}, "migration_dipole_eV": {"r²SCAN": [6.4, 3.9, -6.2, 0.2, 2.3, 8.9], "HSE06": [6.4, 3.8, -6.2, 0.2, 2.4, 8.9], "PBEsol": [5.5, 3.6, -4.4, -0.1, 1.9, 8.0]}, "migration_volume_Å3": {"r²SCAN": 1.0, "HSE06": 1.0, "PBEsol": 1.2}, "slopes_of_the_barrier": {"meV_per_%_of_biaxial_strain": {"(0 0 1)": {"r²SCAN": -125, "HSE06": -125, "PBEsol": -107}}, "meV_per_%_of_strain_under_uniaxial_stress": {"[1 0 0]": {"r²SCAN": -63, "HSE06": -63, "PBEsol": -52}, "[1 1 0]": {"r²SCAN": -136, "HSE06": -136, "PBEsol": -121}, "[0 1 0]": {"r²SCAN": 57, "HSE06": 58, "PBEsol": 53}}}, "classical_rates_with_an_assumed_prefactor_of_1e13_per_s": {"at_400_°C": {"log10_of_hops_per_s": {"r²SCAN": -2.4, "HSE06": -2.2, "PBEsol": -0.7}, "factor_at_1_GPa_of_pressure": {"r²SCAN": 0.9, "HSE06": 0.9, "PBEsol": 0.88}, "range_of_the_methods_in_decades": 1.7}}}, "agreement_of_the_methods": "Each of the defect's volumes and slopes has 3 methods. Of the 9 that aren't close to zero, they agree on every sign, and their range is a median 9% of the largest size.", "series_in_r²SCAN": {"hydrostatic_pressure": {"volume_change_%": [-1.5, 0.0, 1.5], "pressure_GPa": [3.47, 0.0, -3.27], "lowest_form": {"mean_distance_from_Cl_to_its_3_nearest_Be_Å": [1.971, 1.981, 1.991]}, "saddle": {"mean_distance_from_Cl_to_its_3_nearest_Be_Å": [1.928, 1.946, 1.963]}, "barrier_eV": [2.086, 2.063, 2.044]}, "biaxial_strain_on_(0 0 1)": {"strain_%": [-2.0, -1.0, 0.0, 1.0, 2.0], "stress_GPa": [-12.19, -5.82, 0.0, 5.32, 10.16], "volume_change_per_unit_strain": 1.65, "lowest_form": {"mean_distance_from_Cl_to_its_3_nearest_Be_Å": [1.961, 1.971, 1.981, 1.991, 1.999]}, "saddle": {"mean_distance_from_Cl_to_its_3_nearest_Be_Å": [1.893, 1.922, 1.946, 1.969, 1.982]}, "barrier_eV": [2.266, 2.177, 2.063, 1.923, 1.977]}, "uniaxial_stress_along_[1 0 0]_unless_another_is_named": {"strain_%": [-1.0, 0.0, 1.0], "stress_GPa": [-4.33, 0.0, 4.08], "volume_change_per_unit_strain": 0.62, "lowest_form": {"direction": ["[0 1 0]", null, "[1 1 0]"], "mean_distance_from_Cl_to_its_3_nearest_Be_Å": [1.978, 1.981, 1.987]}, "saddle": {"direction": ["[0 1 0]", null, "[1 1 0]"], "mean_distance_from_Cl_to_its_3_nearest_Be_Å": [1.945, 1.946, 1.96]}, "barrier_eV": [2.014, 2.063, 1.926]}}, "run_times": ["r²SCAN relaxation and search for lower states of the perfect supercell, in the DFT code (224 atoms): 176 s on 8 vCPUs (AMD EPYC).", "r²SCAN relaxation and search for lower states, in the DFT code, 2 runs (225 atoms): 104 to 442 s each on 8 vCPUs (AMD EPYC, Intel Xeon).", "r²SCAN relaxations and searches for lower states under strain of the perfect supercell, in the DFT code, 4 runs (224 atoms): 192 to 613 s each on 8 vCPUs (AMD EPYC).", "r²SCAN relaxations and searches for lower states under strain, in the DFT code (225 atoms): 701 s on 8 vCPUs (AMD EPYC).", "r²SCAN saddle search and search for lower states, in the DFT code (225 atoms): 1,033 s on 8 vCPUs (Intel Xeon).", "r²SCAN saddle searches and searches for lower states under strain, in the DFT code (225 atoms): 2,268 s on 8 vCPUs (AMD EPYC).", "HSE06 relaxation and search for lower states of the perfect supercell, in the DFT code (224 atoms): 24 s on one H200.", "HSE06 relaxation and search for lower states, in the DFT code (225 atoms): 34 s on one H100.", "HSE06 saddle search and search for lower states, in the DFT code (225 atoms): 29 s on one H100.", "PBEsol relaxation and search for lower states of the perfect supercell, in the DFT code (224 atoms): 72 s on 8 vCPUs (AMD EPYC).", "PBEsol relaxation and search for lower states, in the DFT code (225 atoms): 105 s on 8 vCPUs (AMD EPYC).", "PBEsol saddle search and search for lower states, in the DFT code (225 atoms): 300 s on 8 vCPUs (Intel Xeon)."]}